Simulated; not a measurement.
{"formula": "CaPdCl6", "space_group": "P-31c", "property": "electric field gradients and quadrupole couplings", "method": {"name": "r²SCAN+rVV10", "program": "dft", "known_error": "In our tests on 74 crystals, 83 quadrupole couplings of various elements lay typically 10% from the measured ones, and within 25% four times in five, though small ones can be far off."}, "notes": ["The gradients are for atoms at rest. Vzz is the tensor's principal value of largest size. A coupling is the size of eQVzz/h, for the isotope's tabulated quadrupole moment Q (Stone, IAEA, INDC(NDS)-0833, 2021).", "The remaining notes are on the crystal's structure and ground state.", "In our tests on compounds of Rh, Ir, Pd, Pt or Au with oxygen or a halogen, the gap in r²SCAN+rVV10 was typically 30 to 50% narrower than HSE06's, which may itself be too wide."], "values": {"sites": {"Ca": {"Vzz_1e21_V_per_m2": 1.69, "asymmetry": 0.0, "isotope": "43Ca", "quadrupole_coupling_size_MHz": 1.67, "highest_NQR_line_MHz": 0.358}, "Pd": {"Vzz_1e21_V_per_m2": null}, "Cl": {"Vzz_1e21_V_per_m2": 26.9, "asymmetry": 0.18, "Vzz_axis": "towards a neighbouring Pd", "isotope": "35Cl", "quadrupole_coupling_size_MHz": 53.1, "highest_NQR_line_MHz": 26.7}}}, "structure": {"cell": {"a": 6.491, "c": 11.368}, "sites": [["Ca", "2a", 0, 0, 0.25], ["Pd", "2c", "1/3", "2/3", 0.25], ["Cl", "12i", 0.041, 0.3784, 0.1284]], "relaxed_in": "r²SCAN+rVV10", "starting_structure": "a guess, made by putting other elements into another crystal's structure, and relaxing or resizing it with learned potentials"}, "ground_state": {"method": "r²SCAN+rVV10", "program": "dft", "energy_above_hull_meV_per_atom": 0, "magnetic_order": "none"}, "notes_on_the_results": {"notes": ["In 10²¹ V/m², Vzz comes out as −0.21 (asymmetry 0.02) at Pd. That isn't given as a value, since it's what is left of large parts that cancel, on which our codes have disagreed.", "By Löwdin's projections, Cl's p orbital along the axis of Vzz holds 1.50 electrons, and the two across it 1.92 each on average. These counts move charge from anions to cations, so they compare only between sites with like neighbours, and to about 0.03 electron. In our tests such counts followed large changes of a gradient, but not always those of about 10%.", "The remaining notes are on the crystal's structure and ground state.", "The crystal's relaxation began in space group C2/c with 16 atoms in the primitive cell, and ended within 0.03 Å of the higher symmetry of space group P-31c."]}, "run_times": {"this_property": ["r²SCAN+rVV10 single point with electric field gradients (16 atoms, 96 k-points): 12 s on 16 vCPUs (Intel Xeon).", "r²SCAN+rVV10 single point (16 atoms, 96 k-points): 16 s on 16 vCPUs (Intel Xeon).", "Together these used 7.5 vCPU-minutes."]}}